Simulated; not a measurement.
{"formula": "NaAgPo", "space_group": "P4/nmm", "property": "Bader charges", "method": {"name": "r²SCAN+rVV10, with Bader's analysis of the density", "program": "our DFT code", "known_error": "In our tests on over 100 crystals, our DFT code's and VASP's mean charges of an element differed by 0.01 e in the median, and by about 0.3 e at most, in perchlorates, where our DFT code's match a calculation with all the electrons."}, "notes": ["A Bader charge is not an oxidation state: in a salt it's usually smaller, and in an alloy it also counts how the atoms share the space.", "Our own script averages the atoms' charges, and gives any maximum of the density on a bond between two like atoms of a non-metal or metalloid to those atoms.", "The values leave out spin–orbit coupling.", "The remaining notes are on the crystal's structure and ground state.", "Rough estimates, from structures that learned potentials relaxed, put some other structures of this formula higher, and DFT didn't calculate them.", "Nearly all the compounds of Po from which the hull is built are copies of like elements' compounds, so a missing competing phase is likelier than usual.", "Without spin–orbit coupling, the gap in r²SCAN+rVV10 of a compound of Pb, Bi or Po can be far wider than the real one, as it is in PbTe and Bi₂Te₃."], "values": {"mean_charges_e": {"Na": 0.83, "Ag": 0.0, "Po": -0.83}, "mean_basin_volumes_Å3": {"Na": 10.2, "Ag": 22.6, "Po": 47.3}}, "structure": {"origin_choice": 2, "cell": {"a": 4.596, "c": 7.579}, "sites": [["Na", "2c", 0.25, 0.25, 0.3176], ["Ag", "2a", 0.75, 0.25, 0], ["Po", "2c", 0.25, 0.25, 0.7476]], "relaxed_in": "r²SCAN+rVV10", "starting_structure": "a guess, made by putting other elements into another crystal's structure, with its cell estimated from like compounds, by learned potentials and a fit to DFT's volumes"}, "ground_state": {"method": "r²SCAN+rVV10", "program": "our DFT code", "energy_above_hull_meV_per_atom": 0, "magnetic_order": "none"}, "run_times": {"this_property": ["Our DFT code, r²SCAN+rVV10 single point with Bader charges (6 atoms, 576 k-points): 25 s on 4 vCPUs (Intel Xeon)."]}}